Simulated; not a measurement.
{"material": "amorphous Si₂Ta₂O₉ on Ge", "family": "amorphous insulators on silicon, germanium and other cubic channels", "design": {"channel": "Ge", "host": "Si", "guest": "Ta", "share": 0.5, "nitrogen": 0}, "what": "one periodic stack of amorphous Si₂Ta₂O₉ and Ge(001), with two interfaces", "formula": "Ta20Ge88O106Si20", "method": "A stack is periodic, with two abrupt interfaces on Ge(001), and has no native oxide, interlayer, hydrogen or fixed charge. The insulator has just enough extra anions to take the electrons of the faces' cut bonds. The insulator was melted and quenched between the faces by the learned potential PET-MAD, with every mass set to 25 u, under restraints that keep the channel whole, its back bonds free of anions, the anions apart and the film unpolarised. Then r²SCAN relaxed it for up to about eight steps at one k-point, with the channel's inner planes held, and lined up the two sides by the potentials at their atoms. The insulator's edges are medians over 6 cells of the glass alone, which PET-MAD quenched and r²SCAN relaxed. They are from PBE0 with 1/ε∞ of exact exchange, in one snapshot of PET-MAD's zero-point and 300 K vibrations. The channel's edges are HSE06's at r²SCAN's lattice, with the valence edge raised as spin–orbit coupling raises r²SCAN's. The code is our DFT code, but for the channel's lattice and spin–orbit shift and the glass's ε∞, which are VASP's.", "check_against_measurements": {"summary": "This method failed its check, against internal photoemission from one group on 12 channels and photoemission from seven groups on silicon. Between channels, a change in the insulator's conduction edge over the channel's valence edge was 0.68 eV off (root mean square), where 0.5 was allowed and predicting no change gives 0.70. A change of insulator was 0.69 eV off for electrons, against 0.64, and 0.87 for holes, against 0.92. Without silica, both were about twice as far off as predicting no change. Against internal photoemission, the conduction edges of insulators other than silica lay 0.5 eV too low on silicon, on average, and 0.5 eV too high on germanium. Barriers for holes were 0.7 eV too high on average, and Al₂O₃'s and HfO₂'s on silicon 0.9 to 2.3 eV too high. Nine of the alloy channels weren't compared, SiGe among them. The channel's gap, which the barrier for electrons subtracts, is unchecked, as are the density, the permittivity and the bonds.", "properties": {}}, "caveats": ["The potential feels no long-range field, and it sets where the ions near the interface end up, and so the interface's dipole. Melting eight pairs again in r²SCAN moved their mean barriers by up to 0.7 eV, and the standard errors leave that out.", "A stack has a gap if r²SCAN gives it over 0.3 eV at its one k-point. The others are averaged in, and the mean is unsound if they are the majority.", "By our own rule, a cell is partly crystallised if its cations' strongest Bragg peak is over half a perfect crystal's. Glassy ones have 0.15 to 0.4 of it, and some lie between.", "The hybrid's gaps of these glasses can miss those of real films by about 2 eV either way. Silica's is 9.9 eV against a measured 8.9 (Afanas'ev and Stesmans, 2000)."], "this_stack": {"electron_barrier_ev": 2.32, "hole_barrier_ev": 3.818, "r2scan_gap_at_one_k_point_ev": 0.878}, "mean_of_all_stacks": {"electron_barrier_ev": 1.93, "hole_barrier_ev": 4.209, "percent_with_a_gap": 100.0}, "partly_crystallised": false, "strongest_bragg_peak_of_the_cations": 0.235, "mean_atom_of_the_channel_faces": {"bonds_to_insulator_anions": 2.0, "bonds_to_insulator_cations": 0.0, "bonds_along_the_face": 0.0, "share_with_under_four_bonds": 0.0}, "largest_force_left_ev_angstrom": 0.119, "quench_ps": 13.8, "structure_from_learned_potential": {"lattice_angstrom": [[11.361, 0.0, 0.0], [0.0, 11.361, 0.0], [0.0, 0.0, 33.383]], "sites_fractional": [["Ge", 0.0417, 0.0467, 0.4314], ["Ge", 0.2512, 0.2497, 0.4184], ["Ge", 0.0127, 0.4876, 0.4151], ["Ge", 0.2711, 0.766, 0.426], ["Ge", 0.4766, 0.9878, 0.4303], ["Ge", 0.7392, 0.2612, 0.4303], ["Ge", 0.4626, 0.4519, 0.4302], ["Ge", 0.7362, 0.7593, 0.4207], ["Ge", 0.1331, 0.3692, 0.3737], ["Ge", 0.3785, 0.1201, 0.382], ["Ge", 0.1263, 0.8833, 0.3869], ["Ge", 0.3757, 0.6158, 0.387], ["Ge", 0.6197, 0.3792, 0.3838], ["Ge", 0.879, 0.1344, 0.3893], ["Ge", 0.6174, 0.8895, 0.382], ["Ge", 0.8726, 0.6266, 0.3838], ["Ge", 0.9955, 0.2457, 0.3395], ["Ge", 0.2497, 0.9987, 0.3407], ["Ge", 0.001, 0.7544, 0.3429], ["Ge", 0.2563, 0.5051, 0.339], ["Ge", 0.5022, 0.2486, 0.3409], ["Ge", 0.7552, 0.0074, 0.3429], ["Ge", 0.4987, 0.7483, 0.3425], ["Ge", 0.7476, 0.5024, 0.3412], ["Ge", 0.125, 0.125, 0.2978], ["Ge", 0.375, 0.375, 0.2978], ["Ge", 0.125, 0.625, 0.2978], ["Ge", 0.375, 0.875, 0.2978], ["Ge", 0.625, 0.125, 0.2978], ["Ge", 0.875, 0.375, 0.2978], ["Ge", 0.625, 0.625, 0.2978], ["Ge", 0.875, 0.875, 0.2978], ["Ge", 0.0, 0.0, 0.2552], ["Ge", 0.25, 0.25, 0.2552], ["Ge", 0.0, 0.5, 0.2552], ["Ge", 0.25, 0.75, 0.2552], ["Ge", 0.5, 0.0, 0.2552], ["Ge", 0.75, 0.25, 0.2552], ["Ge", 0.5, 0.5, 0.2552], ["Ge", 0.75, 0.75, 0.2552], ["Ge", 0.125, 0.375, 0.2127], ["Ge", 0.375, 0.125, 0.2127], ["Ge", 0.125, 0.875, 0.2127], ["Ge", 0.375, 0.625, 0.2127], ["Ge", 0.625, 0.375, 0.2127], ["Ge", 0.875, 0.125, 0.2127], ["Ge", 0.625, 0.875, 0.2127], ["Ge", 0.875, 0.625, 0.2127], ["Ge", 0.0, 0.25, 0.1702], ["Ge", 0.25, 0.0, 0.1702], ["Ge", 0.0, 0.75, 0.1702], ["Ge", 0.25, 0.5, 0.1702], ["Ge", 0.5, 0.25, 0.1702], ["Ge", 0.75, 0.0, 0.1702], ["Ge", 0.5, 0.75, 0.1702], ["Ge", 0.75, 0.5, 0.1702], ["Ge", 0.125, 0.125, 0.1276], ["Ge", 0.375, 0.375, 0.1276], ["Ge", 0.125, 0.625, 0.1276], ["Ge", 0.375, 0.875, 0.1276], ["Ge", 0.625, 0.125, 0.1276], ["Ge", 0.875, 0.375, 0.1276], ["Ge", 0.625, 0.625, 0.1276], ["Ge", 0.875, 0.875, 0.1276], ["Ge", 0.001, 0.0022, 0.0853], ["Ge", 0.2513, 0.2501, 0.0836], ["Ge", 0.997, 0.504, 0.0866], ["Ge", 0.2511, 0.7532, 0.0868], ["Ge", 0.4988, 0.0066, 0.0856], ["Ge", 0.7479, 0.2459, 0.0834], ["Ge", 0.4999, 0.5039, 0.0849], ["Ge", 0.7468, 0.7531, 0.0836], ["Ge", 0.1152, 0.3744, 0.0455], ["Ge", 0.3885, 0.1361, 0.0407], ["Ge", 0.1345, 0.8835, 0.0452], ["Ge", 0.3755, 0.6332, 0.0445], ["Ge", 0.6255, 0.3827, 0.0428], ["Ge", 0.874, 0.1146, 0.0405], ["Ge", 0.6132, 0.8783, 0.0427], ["Ge", 0.8835, 0.6338, 0.0429], ["Ge", 0.9745, 0.2714, 0.0016], ["Ge", 0.2762, 0.9922, 0.0032], ["Ge", 0.0369, 0.7393, 0.0029], ["Ge", 0.2274, 0.5216, 0.0097], ["Ge", 0.5127, 0.2635, 0.9942], ["Ge", 0.7681, 0.9565, 0.9991], ["Ge", 0.472, 0.7754, 0.9985], ["Ge", 0.7754, 0.4872, 0.0045], ["O", 0.8625, 0.2345, 0.8308], ["O", 0.1292, 0.9722, 0.9013], ["O", 0.5963, 0.0868, 0.9084], ["Ta", 0.5736, 0.2077, 0.6604], ["Ta", 0.908, 0.3821, 0.5022], ["O", 0.3546, 0.3434, 0.4462], ["O", 0.7446, 0.8435, 0.609], ["O", 0.4724, 0.2539, 0.538], ["O", 0.8001, 0.8633, 0.454], ["Ta", 0.5672, 0.1566, 0.5022], ["O", 0.6761, 0.4944, 0.6167], ["O", 0.0396, 0.3009, 0.5269], ["O", 0.2588, 0.6149, 0.6106], ["O", 0.0394, 0.2091, 0.96], ["O", 0.4137, 0.3586, 0.8393], ["O", 0.4745, 0.4586, 0.5783], ["O", 0.4144, 0.1931, 0.7844], ["Ta", 0.0856, 0.798, 0.9044], ["Si", 0.2803, 0.8983, 0.7725], ["O", 0.9806, 0.9941, 0.478], ["Ta", 0.1491, 0.1529, 0.9194], ["Ta", 0.1087, 0.1053, 0.6974], ["O", 0.4813, 0.2656, 0.6181], ["O", 0.7927, 0.2205, 0.9119], ["O", 0.0144, 0.6104, 0.743], ["O", 0.8354, 0.3437, 0.7171], ["Si", 0.2328, 0.7317, 0.5822], ["O", 0.704, 0.5692, 0.9671], ["O", 0.1764, 0.834, 0.6097], ["Si", 0.3414, 0.3834, 0.9326], ["Ta", 0.3355, 0.1754, 0.7335], ["Ta", 0.941, 0.6198, 0.8631], ["O", 0.6812, 0.0995, 0.5302], ["O", 0.5442, 0.7372, 0.9539], ["O", 0.3679, 0.8818, 0.9813], ["Ta", 0.2809, 0.9552, 0.8689], ["O", 0.4755, 0.6767, 0.5086], ["O", 0.3884, 0.4816, 0.901], ["O", 0.2816, 0.115, 0.8822], ["O", 0.2285, 0.0758, 0.9628], ["O", 0.5617, 0.6698, 0.5843], ["O", 0.3758, 0.5932, 0.8296], ["O", 0.2338, 0.7316, 0.4759], ["Ta", 0.6095, 0.9638, 0.8703], ["O", 0.0088, 0.1604, 0.8846], ["Ta", 0.8394, 0.4809, 0.5982], ["O", 0.8756, 0.3824, 0.9841], ["Ta", 0.1045, 0.6454, 0.4957], ["O", 0.1776, 0.9652, 0.6733], ["O", 0.8309, 0.0287, 0.7723], ["O", 0.3378, 0.3468, 0.7308], ["O", 0.593, 0.8439, 0.5451], ["Si", 0.186, 0.8341, 0.6576], ["O", 0.7868, 0.808, 0.9767], ["O", 0.7735, 0.9658, 0.6967], ["Si", 0.8626, 0.9526, 0.7338], ["Ta", 0.6739, 0.5648, 0.8051], ["O", 0.6998, 0.6384, 0.518], ["O", 0.9785, 0.1965, 0.6779], ["O", 0.7461, 0.2079, 0.6594], ["Ta", 0.7415, 0.764, 0.5586], ["O", 0.0695, 0.7638, 0.6768], ["O", 0.1926, 0.4892, 0.764], ["O", 0.6462, 0.196, 0.9772], ["O", 0.9148, 0.4486, 0.8603], ["O", 0.8193, 0.6479, 0.9041], ["O", 0.8493, 0.8572, 0.5305], ["O", 0.5822, 0.5174, 0.8523], ["O", 0.3114, 0.4574, 0.9726], ["Si", 0.6997, 0.1392, 0.9368], ["Si", 0.5901, 0.6159, 0.4874], ["O", 0.8822, 0.3884, 0.6431], ["O", 0.6933, 0.5422, 0.7471], ["O", 0.1365, 0.7049, 0.5487], ["O", 0.552, 0.3888, 0.7796], ["O", 0.4771, 0.1549, 0.7016], ["Si", 0.4403, 0.4901, 0.8558], ["O", 0.1593, 0.1516, 0.7477], ["O", 0.0219, 0.8163, 0.9573], ["O", 0.8017, 0.6436, 0.8243], ["Si", 0.3015, 0.4833, 0.7328], ["O", 0.6717, 0.8313, 0.8939], ["O", 0.2817, 0.3286, 0.5786], ["O", 0.6258, 0.6738, 0.4446], ["O", 0.192, 0.5018, 0.5208], ["O", 0.2284, 0.3043, 0.9198], ["O", 0.815, 0.3914, 0.5532], ["O", 0.245, 0.7943, 0.8863], ["Si", 0.4202, 0.6614, 0.789], ["O", 0.5966, 0.3542, 0.6922], ["O", 0.2465, 0.1786, 0.6806], ["O", 0.8386, 0.6416, 0.5841], ["Si", 0.4273, 0.324, 0.5772], ["Ta", 0.7089, 0.7163, 0.9384], ["Si", 0.8617, 0.2811, 0.6746], ["Ta", 0.6723, 0.9159, 0.6542], ["O", 0.4613, 0.5767, 0.647], ["O", 0.1609, 0.8281, 0.7568], ["O", 0.625, 0.9846, 0.8138], ["O", 0.7877, 0.0547, 0.8597], ["O", 0.2394, 0.9564, 0.8155], ["O", 0.4509, 0.2987, 0.9474], ["O", 0.3857, 0.8646, 0.4358], ["O", 0.5852, 0.0498, 0.6394], ["O", 0.9932, 0.7613, 0.48], ["Ta", 0.6819, 0.3781, 0.7391], ["O", 0.4486, 0.9299, 0.8711], ["O", 0.5603, 0.6826, 0.7939], ["O", 0.3658, 0.7911, 0.7843], ["O", 0.8738, 0.8112, 0.745], ["O", 0.9988, 0.9707, 0.7198], ["O", 0.7657, 0.41, 0.8003], ["Si", 0.8712, 0.1641, 0.8755], ["O", 0.9563, 0.5355, 0.5054], ["O", 0.6159, 0.1765, 0.4468], ["O", 0.9933, 0.3993, 0.7874], ["O", 0.4788, 0.0274, 0.4824], ["O", 0.1138, 0.5678, 0.4437], ["O", 0.3956, 0.5782, 0.7504], ["Si", 0.5445, 0.5459, 0.6087], ["Si", 0.8898, 0.376, 0.8198], ["Ta", 0.0295, 0.7701, 0.7307], ["O", 0.1513, 0.1538, 0.4467], ["O", 0.2689, 0.5309, 0.6877], ["Si", 0.488, 0.7484, 0.5501], ["O", 0.7731, 0.0245, 0.9519], ["O", 0.7635, 0.315, 0.4804], ["O", 0.0255, 0.4676, 0.5886], ["O", 0.954, 0.3745, 0.4467], ["Si", 0.0636, 0.5221, 0.7788], ["O", 0.5415, 0.4839, 0.4756], ["Si", 0.3258, 0.6188, 0.6548], ["Ta", 0.1407, 0.399, 0.5579], ["O", 0.5751, 0.8144, 0.6738], ["O", 0.9749, 0.7981, 0.864], ["Si", 0.4956, 0.2861, 0.8083], ["O", 0.1381, 0.6299, 0.987], ["Si", 0.9071, 0.8726, 0.4858], ["O", 0.0623, 0.6293, 0.9027], ["O", 0.6876, 0.2093, 0.7584], ["O", 0.359, 0.7807, 0.5658], ["Ta", 0.7217, 0.1204, 0.8036], ["O", 0.301, 0.7543, 0.6701], ["O", 0.601, 0.214, 0.831], ["O", 0.3306, 0.9992, 0.7443], ["O", 0.0515, 0.6021, 0.8184]]}, "structure_after_r2scan": {"lattice_angstrom": [[11.361, 0.0, 0.0], [0.0, 11.361, 0.0], [0.0, 0.0, 33.383]], "sites_fractional": [["Ge", 0.0405, 0.0395, 0.4301], ["Ge", 0.2476, 0.2468, 0.4167], ["Ge", 0.9969, 0.4818, 0.4123], ["Ge", 0.2755, 0.7686, 0.4243], ["Ge", 0.4803, 0.9897, 0.4289], ["Ge", 0.7376, 0.2467, 0.4239], ["Ge", 0.4623, 0.4478, 0.4273], ["Ge", 0.7325, 0.756, 0.4188], ["Ge", 0.1266, 0.3671, 0.3733], ["Ge", 0.3779, 0.1182, 0.3816], ["Ge", 0.1283, 0.8814, 0.3864], ["Ge", 0.3745, 0.6143, 0.3869], ["Ge", 0.6196, 0.3753, 0.3821], ["Ge", 0.8818, 0.1269, 0.3873], ["Ge", 0.6151, 0.8875, 0.3811], ["Ge", 0.8693, 0.6282, 0.3823], ["Ge", 0.9937, 0.2419, 0.338], ["Ge", 0.2492, 0.9983, 0.3398], ["Ge", 0.0014, 0.754, 0.342], ["Ge", 0.2536, 0.5035, 0.3389], ["Ge", 0.5004, 0.2466, 0.3397], ["Ge", 0.7535, 0.0038, 0.3415], ["Ge", 0.4972, 0.7461, 0.3417], ["Ge", 0.7463, 0.5013, 0.3401], ["Ge", 0.125, 0.125, 0.2978], ["Ge", 0.375, 0.375, 0.2978], ["Ge", 0.125, 0.625, 0.2978], ["Ge", 0.375, 0.875, 0.2978], ["Ge", 0.625, 0.125, 0.2978], ["Ge", 0.875, 0.375, 0.2978], ["Ge", 0.625, 0.625, 0.2978], ["Ge", 0.875, 0.875, 0.2978], ["Ge", 0.0, 0.0, 0.2552], ["Ge", 0.25, 0.25, 0.2552], ["Ge", 0.0, 0.5, 0.2552], ["Ge", 0.25, 0.75, 0.2552], ["Ge", 0.5, 0.0, 0.2552], ["Ge", 0.75, 0.25, 0.2552], ["Ge", 0.5, 0.5, 0.2552], ["Ge", 0.75, 0.75, 0.2552], ["Ge", 0.125, 0.375, 0.2127], ["Ge", 0.375, 0.125, 0.2127], ["Ge", 0.125, 0.875, 0.2127], ["Ge", 0.375, 0.625, 0.2127], ["Ge", 0.625, 0.375, 0.2127], ["Ge", 0.875, 0.125, 0.2127], ["Ge", 0.625, 0.875, 0.2127], ["Ge", 0.875, 0.625, 0.2127], ["Ge", 0.0, 0.25, 0.1702], ["Ge", 0.25, 0.0, 0.1702], ["Ge", 0.0, 0.75, 0.1702], ["Ge", 0.25, 0.5, 0.1702], ["Ge", 0.5, 0.25, 0.1702], ["Ge", 0.75, 0.0, 0.1702], ["Ge", 0.5, 0.75, 0.1702], ["Ge", 0.75, 0.5, 0.1702], ["Ge", 0.125, 0.125, 0.1276], ["Ge", 0.375, 0.375, 0.1276], ["Ge", 0.125, 0.625, 0.1276], ["Ge", 0.375, 0.875, 0.1276], ["Ge", 0.625, 0.125, 0.1276], ["Ge", 0.875, 0.375, 0.1276], ["Ge", 0.625, 0.625, 0.1276], ["Ge", 0.875, 0.875, 0.1276], ["Ge", 0.0009, 0.0017, 0.0855], ["Ge", 0.2505, 0.2495, 0.0839], ["Ge", 0.9997, 0.501, 0.0862], ["Ge", 0.2511, 0.7514, 0.0861], ["Ge", 0.4986, 0.0051, 0.0856], ["Ge", 0.7474, 0.2437, 0.0836], ["Ge", 0.5001, 0.5026, 0.0853], ["Ge", 0.7473, 0.7513, 0.0841], ["Ge", 0.1153, 0.3697, 0.0434], ["Ge", 0.3825, 0.1303, 0.0406], ["Ge", 0.1305, 0.8813, 0.0443], ["Ge", 0.3724, 0.6253, 0.0433], ["Ge", 0.6247, 0.3799, 0.043], ["Ge", 0.8719, 0.1112, 0.0403], ["Ge", 0.6106, 0.8729, 0.0428], ["Ge", 0.8809, 0.6293, 0.0431], ["Ge", 0.9717, 0.2647, 0.0007], ["Ge", 0.273, 0.9859, 0.002], ["Ge", 0.0289, 0.738, 0.0033], ["Ge", 0.2228, 0.5185, 0.0067], ["Ge", 0.5079, 0.2588, 0.997], ["Ge", 0.7606, 0.9547, 0.9986], ["Ge", 0.4684, 0.7704, 0.9995], ["Ge", 0.7763, 0.4812, 0.0047], ["O", 0.8461, 0.2223, 0.8291], ["O", 0.1141, 0.9584, 0.8988], ["O", 0.5853, 0.0806, 0.9077], ["Ta", 0.5514, 0.1842, 0.6562], ["Ta", 0.8921, 0.3709, 0.4985], ["O", 0.3527, 0.342, 0.4432], ["O", 0.7415, 0.8305, 0.6075], ["O", 0.4907, 0.2436, 0.5335], ["O", 0.7969, 0.8577, 0.4527], ["Ta", 0.5965, 0.158, 0.4971], ["O", 0.6689, 0.4726, 0.6138], ["O", 0.0266, 0.2881, 0.5181], ["O", 0.2534, 0.5894, 0.6071], ["O", 0.032, 0.1958, 0.959], ["O", 0.4009, 0.3267, 0.8344], ["O", 0.4673, 0.4424, 0.5742], ["O", 0.3859, 0.1532, 0.7815], ["Ta", 0.0731, 0.7835, 0.903], ["Si", 0.2552, 0.8665, 0.7689], ["O", 0.9808, 0.982, 0.4763], ["Ta", 0.1391, 0.139, 0.9176], ["Ta", 0.0831, 0.0717, 0.6933], ["O", 0.4659, 0.2471, 0.6133], ["O", 0.7797, 0.2144, 0.9098], ["O", 0.9879, 0.589, 0.741], ["O", 0.8135, 0.3261, 0.7101], ["Si", 0.2294, 0.709, 0.5801], ["O", 0.7072, 0.5623, 0.9665], ["O", 0.1689, 0.8069, 0.6084], ["Si", 0.3295, 0.3751, 0.9311], ["Ta", 0.3114, 0.1393, 0.7298], ["Ta", 0.9243, 0.6104, 0.8608], ["O", 0.6955, 0.0792, 0.5255], ["O", 0.5376, 0.7247, 0.9549], ["O", 0.3655, 0.8751, 0.9809], ["Ta", 0.2663, 0.9399, 0.8659], ["O", 0.4725, 0.6653, 0.5063], ["O", 0.3872, 0.4543, 0.8958], ["O", 0.2607, 0.1015, 0.8762], ["O", 0.2243, 0.0596, 0.9589], ["O", 0.5581, 0.6495, 0.582], ["O", 0.3582, 0.5591, 0.8242], ["O", 0.2283, 0.7196, 0.4722], ["Ta", 0.5959, 0.9559, 0.8696], ["O", 0.9967, 0.152, 0.8829], ["Ta", 0.8314, 0.4604, 0.5944], ["O", 0.872, 0.3749, 0.9829], ["Ta", 0.1004, 0.6334, 0.492], ["O", 0.1582, 0.9295, 0.6731], ["O", 0.8173, 0.9958, 0.77], ["O", 0.304, 0.3108, 0.7292], ["O", 0.5899, 0.8278, 0.5448], ["Si", 0.1706, 0.7997, 0.6563], ["O", 0.7794, 0.8048, 0.9761], ["O", 0.7299, 0.9421, 0.6968], ["Si", 0.8303, 0.921, 0.7297], ["Ta", 0.6613, 0.5551, 0.8003], ["O", 0.6984, 0.6305, 0.5148], ["O", 0.9535, 0.166, 0.6745], ["O", 0.724, 0.1817, 0.6546], ["Ta", 0.7405, 0.7507, 0.5569], ["O", 0.0523, 0.7281, 0.673], ["O", 0.1712, 0.4732, 0.759], ["O", 0.6362, 0.1927, 0.9759], ["O", 0.8909, 0.4391, 0.8575], ["O", 0.8008, 0.6434, 0.9], ["O", 0.8503, 0.8431, 0.5291], ["O", 0.5688, 0.4914, 0.844], ["O", 0.2821, 0.4735, 0.9615], ["Si", 0.6884, 0.1337, 0.9359], ["Si", 0.5881, 0.6091, 0.4845], ["O", 0.8704, 0.354, 0.6358], ["O", 0.667, 0.5185, 0.7433], ["O", 0.1354, 0.6866, 0.5454], ["O", 0.5277, 0.3371, 0.7713], ["O", 0.4521, 0.1294, 0.6975], ["Si", 0.4289, 0.459, 0.8499], ["O", 0.1336, 0.1091, 0.7438], ["O", 0.0115, 0.806, 0.9558], ["O", 0.7893, 0.635, 0.8189], ["Si", 0.2808, 0.4504, 0.729], ["O", 0.657, 0.8283, 0.8956], ["O", 0.2792, 0.3055, 0.5679], ["O", 0.6202, 0.671, 0.4421], ["O", 0.183, 0.4849, 0.5164], ["O", 0.223, 0.287, 0.9186], ["O", 0.7983, 0.378, 0.5482], ["O", 0.2324, 0.7807, 0.8855], ["Si", 0.3992, 0.6279, 0.7835], ["O", 0.5768, 0.326, 0.6888], ["O", 0.2202, 0.1459, 0.6766], ["O", 0.8316, 0.6233, 0.5825], ["Si", 0.4249, 0.3065, 0.5706], ["Ta", 0.7007, 0.7099, 0.9391], ["Si", 0.8405, 0.2544, 0.6695], ["Ta", 0.6471, 0.8942, 0.6495], ["O", 0.4532, 0.5509, 0.6442], ["O", 0.128, 0.81, 0.7539], ["O", 0.6247, 0.9556, 0.8136], ["O", 0.7792, 0.0431, 0.8593], ["O", 0.2268, 0.9271, 0.8124], ["O", 0.4339, 0.3003, 0.9531], ["O", 0.386, 0.8671, 0.438], ["O", 0.5597, 0.0273, 0.634], ["O", 0.9875, 0.748, 0.4765], ["Ta", 0.6626, 0.3527, 0.736], ["O", 0.4341, 0.9223, 0.8692], ["O", 0.5372, 0.6618, 0.7888], ["O", 0.3319, 0.7504, 0.777], ["O", 0.8419, 0.7793, 0.7388], ["O", 0.9633, 0.9367, 0.7115], ["O", 0.7449, 0.3961, 0.7968], ["Si", 0.8592, 0.1555, 0.8745], ["O", 0.9478, 0.5204, 0.5025], ["O", 0.6232, 0.1467, 0.4368], ["O", 0.973, 0.3829, 0.7852], ["O", 0.4899, 0.0362, 0.4798], ["O", 0.1055, 0.5476, 0.4422], ["O", 0.3827, 0.5384, 0.7459], ["Si", 0.5376, 0.5252, 0.6058], ["Si", 0.8683, 0.3639, 0.8175], ["Ta", 0.0021, 0.7467, 0.726], ["O", 0.1462, 0.1507, 0.4446], ["O", 0.2584, 0.4933, 0.6826], ["Si", 0.4852, 0.7314, 0.5489], ["O", 0.7655, 0.0218, 0.9513], ["O", 0.744, 0.2819, 0.4783], ["O", 0.0173, 0.4431, 0.5832], ["O", 0.9133, 0.3749, 0.441], ["Si", 0.0443, 0.5051, 0.7764], ["O", 0.5459, 0.476, 0.4722], ["Si", 0.3163, 0.588, 0.652], ["Ta", 0.1327, 0.377, 0.5514], ["O", 0.5473, 0.7863, 0.6621], ["O", 0.965, 0.7848, 0.8612], ["Si", 0.4733, 0.2452, 0.8035], ["O", 0.1302, 0.63, 0.9878], ["Si", 0.9051, 0.8621, 0.484], ["O", 0.0438, 0.6151, 0.9009], ["O", 0.6939, 0.1884, 0.7574], ["O", 0.3554, 0.7613, 0.5649], ["Ta", 0.7184, 0.095, 0.802], ["O", 0.2848, 0.72, 0.6695], ["O", 0.5794, 0.1731, 0.826], ["O", 0.3109, 0.9635, 0.74], ["O", 0.0365, 0.5847, 0.8162]]}, "definitions": "The barrier for holes is the channel's valence edge less the insulator's, and that for electrons is the insulator's conduction edge less the channel's. By our own rule, the glass's valence edge passes over one filled level for every 20 anions, which in oxides usually puts it 0.2 to 0.7 eV under the highest, and with nitrogen can put it further. Its conduction edge passes over up to as many empty levels that are spread over fewer than ten atoms.", "run_times": ["r²SCAN and HSE06 on the channel's crystal in our DFT code (8 atoms): 44 s on 16 vCPUs (Intel Xeon).", "melt, quench and vibrations of the glass with PET-MAD, 6 runs (104 atoms): 1,718 to 2,191 s each on 4 vCPUs (AMD EPYC).", "r²SCAN relaxation of the glass in our DFT code, 6 runs (104 atoms): 182 to 539 s each on 16 vCPUs (AMD EPYC, Intel Xeon).", "levels of the glass in our DFT code, once with HSE06 and twice with dielectric-dependent PBE0, 6 runs (104 atoms): 229 to 577 s each on 16 vCPUs (AMD EPYC, Intel Xeon).", "melt and quench of the insulator on the channel with PET-MAD, 10 runs (234 atoms): 741 to 1,506 s each on 16 vCPUs (AMD EPYC, Intel Xeon).", "r²SCAN relaxation of the stack in our DFT code, 10 runs (234 atoms): 200 to 891 s each on 16 vCPUs (AMD EPYC, Intel Xeon)."]}